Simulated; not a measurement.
{"series": "Crystals of Si and Ti", "what_changes": "the composition, and with it the structure", "about": "These values are gathered from the members' own records, and the series may have further members that aren't given here. A pair of members is compared in the methods that have both. The methods disagree on it if two put it in opposite orders, each by more than any stated margin, and it's otherwise too close to tell if one is within that margin. Signs are counted likewise. A percentage is null where the mean size is within the margin. Agreement between methods doesn't show that they're right.", "quantities": [{"quantity": "the static energy of formation from the elements, in eV an atom", "methods_and_checks": ["Plane-wave PAW DFT, with no Hubbard U or spin–orbit coupling. rev-vdW-DF2 made the structures, and the other functionals are single points on those. Each energy had a search for lower electronic states, and is extrapolated to no smearing. optB88-vdW is close kin to rev-vdW-DF2, so their agreement shows little, and RPBE has no dispersion, which leaves layered and molecular crystals strained or unbound. Against 26 measured enthalpies of formation of silicides and aluminides, the mean absolute error was 0.032 eV an atom (5.9% of the mean size) in rev-vdW-DF2, 0.046 (8.6%) in r²SCAN+rVV10, 0.049 (9.1%) in optB88-vdW and 0.026 (4.8%) in RPBE. In rev-vdW-DF2, 226 differences between them of over 0.1 eV an atom (0.29 on average) were 15% off, and 100% had the right sign. So rev-vdW-DF2 met our pass mark (0.07 eV an atom and 15%, with differences under 50% off and 85% right in sign). Other solids weren't checked."], "members": [{"member": "TiSi2 in Fddd (70)", "rev-vdW-DF2": -0.537, "r²SCAN+rVV10": -0.559, "optB88-vdW": -0.433, "RPBE": -0.521}, {"member": "TiSi in Pnma (62)", "rev-vdW-DF2": -0.761, "r²SCAN+rVV10": -0.826, "optB88-vdW": -0.696, "RPBE": -0.743}, {"member": "Ti5Si4 in P4_12_12 (92)", "rev-vdW-DF2": -0.787, "r²SCAN+rVV10": -0.849, "optB88-vdW": -0.731, "RPBE": -0.769}, {"member": "Ti5Si3 in P6_3/mcm (193)", "rev-vdW-DF2": -0.765, "r²SCAN+rVV10": -0.832, "optB88-vdW": -0.712, "RPBE": -0.754}, {"member": "Ti3Si in P4_2/n (86)", "rev-vdW-DF2": -0.491, "r²SCAN+rVV10": -0.549, "optB88-vdW": -0.46, "RPBE": -0.493}], "agreement": {"margin": 0.01, "all methods": {"on_each_member's_sign": {"agree": 5, "disagree": 0}, "on_each_pair's_order": {"agree": 8, "disagree": 1, "too_close_to_tell": 1}}, "r²SCAN+rVV10 against rev-vdW-DF2": {"on_each_member's_sign": {"agree": 5, "disagree": 0}, "on_each_pair's_order": {"agree": 8, "disagree": 0, "too_close_to_tell": 2}, "mean_difference": -0.0548, "mean_absolute_difference_as_percent_of_the_mean_size": 8.2, "mean_absolute_difference_in_changes_between_members_as_percent_of_their_mean_size": 11.8}, "optB88-vdW against rev-vdW-DF2": {"on_each_member's_sign": {"agree": 5, "disagree": 0}, "on_each_pair's_order": {"agree": 8, "disagree": 1, "too_close_to_tell": 1}, "mean_difference": 0.0618, "mean_absolute_difference_as_percent_of_the_mean_size": 9.2, "mean_absolute_difference_in_changes_between_members_as_percent_of_their_mean_size": 19.3}, "RPBE against rev-vdW-DF2": {"on_each_member's_sign": {"agree": 5, "disagree": 0}, "on_each_pair's_order": {"agree": 9, "disagree": 0, "too_close_to_tell": 1}, "mean_difference": 0.0122, "mean_absolute_difference_as_percent_of_the_mean_size": 1.9, "mean_absolute_difference_in_changes_between_members_as_percent_of_their_mean_size": 5.7}}}]}